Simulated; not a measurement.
{"formula": "RbKCl6", "space_group": "P2/m", "property": "effective masses", "method": {"name": "r²SCAN+rVV10 without spin–orbit coupling or phonons, as the bare bands' conductivity masses, averaged over each edge's carriers at 300 K", "program": "The DFT code and BoltzTraP2 26.3.1", "known_error": "We have no test on bands as narrow as its holes', whose masses depend strongly on the functional, and whose real carriers often hop as small polarons, while in our tests the electrons' masses of 12 semiconductors were 8% off HSE06's."}, "notes": ["A carrier's mass is the harmonic mean over directions.", "The distance to the next band is the least at one k-point, among the states within 0.1 eV of the edge.", "Coordinates of k are in the reciprocal axes of the conventional cell.", "The remaining notes are on the crystal's structure and ground state.", "DFT overbinds the Cl₃⁻ ion. In our test of the free ion, Cl⁻ and Cl₂ bind by 1.07 eV in CCSD(T), but by 1.50 in r²SCAN and 1.29 in HSE06. So a crystal that holds it can seem more stable than it is, by about that difference for each ion. In our tests on three salts of Br₃⁻ and I₃⁻, which are measured from the solid halogens, r²SCAN and HSE06 differed by under 0.1 eV, against 0.6 to 0.7 for those of F₃⁻.", "The gap of a halide in r²SCAN+rVV10 is typically 25 to 35% too narrow, by our tests."], "caution": "Some of these results are doubtful; see the notes after them.", "values": {"electron_mass_mₑ": 2.0, "electron_masses_by_direction_mₑ": {"at 19° from [101]": 0.78, "along b": 9.8, "at 5° from [10−1]": 10}, "electron_density_of_states_mass_mₑ": 4.8, "effective_density_of_conduction_states_at_300_K_per_cm3": 2.6e+20, "conduction_bottom_at": "near k = (0.2, 0, 0.24)", "distance_to_the_next_conduction_band_eV": 0.09, "hole_mass_mₑ": 4.1, "hole_masses_by_direction_mₑ": {"at 26° from [101]": 2.3, "along [10−1]": 6.4, "along b": 7.7}, "hole_density_of_states_mass_mₑ": 8.3, "effective_density_of_valence_states_at_300_K_per_cm3": 6e+20, "valence_top_at": "zone-boundary point k = (0.5, 0.5, 0)", "distance_to_the_next_valence_band_eV": 0.0}, "structure": {"cell": {"a": 4.98, "b": 5.805, "c": 7.657, "beta": 103.46}, "sites": [["Rb", "1a", 0, 0, 0], ["K", "1h", 0.5, 0.5, 0.5], ["Cl", "1c", 0, 0, 0.5], ["Cl", "1e", 0.5, 0.5, 0], ["Cl", "2m", 0.4182, 0, 0.7032], ["Cl", "2n", 0.0891, 0.5, 0.7876]], "relaxed_in": "r²SCAN+rVV10", "starting_structure": "a calculated one from the Open Quantum Materials Database"}, "ground_state": {"method": "r²SCAN+rVV10", "program": "dft", "energy_above_hull_meV_per_atom": 32, "magnetic_order": "none"}, "notes_on_the_results": {"notes": ["HSE06 puts the valence top near k = (0.35, 0.02, −0.1), so the holes' masses may differ from these.", "A check of the slopes at some points suggests that the interpolation makes the holes about 10% too light.", "The remaining notes are on the crystal's structure and ground state.", "The crystal's relaxation began in space group P-1 with 8 atoms in the primitive cell, and ended within 0.03 Å of the higher symmetry of space group P2/m."]}, "run_times": {"this_property": ["r²SCAN+rVV10 single point with band energies, 5 runs (8 atoms, 40 k-points): from 7 s (bands at 267 k-points) to 13 s (bands at 320 k-points) on 16 vCPUs (Intel Xeon), summing to 48 s.", "r²SCAN+rVV10 single point with band energies (8 atoms, 40 k-points, bands at 1 k-point): 6 s on 4 vCPUs (Intel Xeon).", "BoltzTraP2, band interpolation and Boltzmann transport (8 atoms, 6 bands, 641 irreducible k-points): 11 s on 4 vCPUs (AMD EPYC).", "Together these used 14 vCPU-minutes."]}}